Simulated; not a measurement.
{"material": "amorphous Si₂₅Se₇₅", "nominal_atomic_percent": {"Se": 75.0, "Si": 25.0}, "how_its_cells_were_made": "A learned potential (a NEP) cooled 6 melts of about 100 atoms (starting temperature 1200 K) at 0.7 K/ps, under 0.3 GPa, and another, PET-MAD, annealed them. VASP, in r²SCAN+rVV10 without spin, then relaxed each glass's atoms and volume at 0 K. The melts were cooled under a load, which was chosen to bring six trial glasses near their measured densities. So fast a quench leaves more disorder than a real glass has, and the composition may really crystallise or unmix.", "cell": "Number 3 of 6. One cell's values scatter about the glass's.", "atoms_in_the_cell": {"Se": 75, "Si": 25}, "structure": {"method": "A learned potential's quench, last relaxed in r²SCAN+rVV10 by our DFT code.", "cubic_cell_side_angstrom": 14.646, "positions_angstrom": {"Se": [[8.78, 3.97, 8.89], [1.52, 10.8, 2.41], [12.75, 1.97, 6.99], [8.45, 4.19, 11.22], [5.54, 12.27, 8.41], [4.99, 5.8, 2.42], [12.55, 7.64, 12.61], [4.73, 1.12, 10.01], [4.31, 0.2, 6.39], [7.93, 5.01, 0.07], [7.75, 0.61, 7.8], [10.66, 10.25, 4.45], [13.24, 2.52, 13.56], [13.72, 10.72, 4.92], [5.85, 14.03, 13.13], [3.59, 8.5, 11.57], [10.92, 7.09, 9.41], [7.25, 2.38, 6.38], [6.55, 0.98, 11.5], [12.66, 5.26, 5.76], [2.06, 11.34, 9.79], [10.39, 7.7, 1.19], [2.85, 11.35, 6.02], [3.49, 12.46, 11.34], [12.06, 6.53, 14.62], [7.52, 11.17, 11.27], [1.15, 4.0, 6.33], [11.87, 4.16, 2.32], [2.83, 5.51, 9.33], [2.04, 0.85, 13.09], [1.81, 8.09, 5.14], [14.4, 13.99, 0.66], [4.85, 2.53, 0.41], [2.23, 7.75, 0.6], [7.53, 12.42, 13.29], [10.53, 13.56, 6.42], [0.17, 8.31, 10.0], [12.75, 2.16, 3.16], [12.6, 10.91, 1.0], [10.03, 0.54, 13.34], [1.39, 1.77, 8.97], [7.15, 7.46, 9.32], [14.03, 4.82, 9.67], [10.6, 13.81, 4.04], [3.84, 2.59, 3.79], [6.38, 12.34, 4.67], [4.85, 5.71, 13.18], [11.81, 1.55, 10.28], [1.13, 0.14, 5.62], [8.85, 7.87, 12.33], [10.44, 11.82, 0.65], [4.35, 10.88, 14.4], [8.52, 9.67, 3.47], [7.56, 3.23, 3.04], [5.79, 8.78, 6.01], [1.13, 2.78, 1.5], [7.33, 1.25, 4.25], [8.95, 6.71, 6.4], [13.09, 13.44, 12.08], [10.02, 13.19, 9.65], [10.5, 14.18, 0.79], [8.62, 10.4, 7.2], [10.57, 4.49, 12.18], [13.7, 14.1, 4.65], [6.81, 8.35, 0.51], [1.18, 5.73, 12.71], [0.72, 10.51, 13.07], [4.62, 9.36, 3.06], [13.44, 7.93, 2.8], [13.68, 13.28, 8.44], [10.87, 5.12, 4.25], [10.48, 1.46, 3.71], [13.0, 7.48, 6.5], [9.76, 11.07, 10.74], [3.28, 14.12, 1.8]], "Si": [[12.46, 9.98, 3.1], [3.17, 1.77, 1.77], [5.36, 3.54, 2.39], [12.17, 13.94, 10.04], [7.32, 10.36, 5.31], [5.6, 14.57, 8.25], [8.65, 7.18, 14.48], [6.0, 6.21, 0.43], [0.4, 1.91, 6.9], [14.22, 8.48, 4.87], [8.95, 6.22, 8.61], [12.64, 14.34, 6.67], [3.2, 9.71, 1.3], [12.11, 0.84, 12.44], [4.76, 12.59, 6.28], [1.26, 4.03, 8.6], [0.97, 6.2, 10.49], [2.73, 9.98, 4.18], [10.69, 6.72, 11.64], [1.94, 13.77, 14.61], [7.61, 8.34, 7.28], [1.64, 9.6, 11.16], [2.54, 11.84, 13.37], [3.0, 7.04, 13.22], [0.32, 1.41, 14.51]]}}, "density": {"method": "The volume that VASP's r²SCAN+rVV10 gave after the learned potential's quench.", "known_error": "It was about 4% under the measured density in 32 chalcogenide glasses and films.", "g_per_cm3": 3.5}, "thermal_conductivity": {"method": "Calculated by the harmonic theory of Allen and Feldman, in r²SCAN+rVV10 without spin, by our plane-wave PAW DFT code. That relaxed the cell's atoms again at its volume, to 0.003 eV/Å, and found its force constants by perturbation theory, at 300 eV and Γ. They were interpolated to 4×4×4 wavevectors, with the long-ranged forces of the Born charges. A mode's diffusivity sums its couplings to the others by the heat flux, and we gave that sum's delta function a Gaussian's standard deviation of 0.45 meV, which is four spacings of the lower half of the modes. The modes have Bose–Einstein statistics, and the structure is frozen at every temperature. Anharmonicity, the long free paths of sound waves, any electrons' heat and a film's interfaces are left out.", "known_error": "It usually reads low, and it failed its check on changes. For about 35 chalcogenide glasses and films at room temperature, it gave a median of about 0.75 of the measured value, and 0.6 to 1.15 for eight in ten. Most bulk selenides read about 0.7, as did Ge₂Sb₂Te₅, the best-measured film, while one laboratory's films and two Te-rich glasses mostly read high. It followed the changes among bulk Ge–Ga–Se glasses, but among like tellurides it did worse than assuming none. Other temperatures are unchecked, and many such glasses soften or crystallise below 600 K.", "at_300_k_w_per_m_k": 0.135, "along_x_y_and_z_at_300_k_w_per_m_k": [0.125, 0.137, 0.142], "by_temperature_w_per_m_k": {"100 K": 0.115, "150 K": 0.124, "200 K": 0.129, "250 K": 0.133, "300 K": 0.135, "400 K": 0.137, "500 K": 0.139, "600 K": 0.139}}, "dielectric_response": {"method": "Perturbation theory in r²SCAN+rVV10 by our DFT code, on one shifted k-point, with the ions' part from the harmonic modes at Γ. One soft mode can dominate that part in a cell.", "known_error": "These weren't checked against measurements, and defect levels in a quenched cell's gap can inflate them. In 99 chalcogenide cells the electronic constant was a median 6% above that of a method in VASP, and the static one 9%.", "electronic_dielectric_constant": 5.04, "static_dielectric_constant": 6.3, "mean_born_charges_e": {"Se": -0.73, "Si": 2.2}}, "run_times": ["r²SCAN+rVV10 relaxation, perturbation theory with a field and Allen–Feldman sums in our DFT code (100 atoms): 1,018 s on 16 vCPUs (AMD EPYC)."]}